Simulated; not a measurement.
{"formula": "CaCoNpO6", "space_group": "P-31c", "property": "Bader charges", "method": {"name": "r²SCAN+U (U = 2.3 eV on Co and 1 eV on Np), with Bader's analysis of the density", "program": "our DFT code", "known_error": "In our tests on over 100 crystals, our DFT code's and VASP's mean charges of an element differed by 0.01 e in the median, and by about 0.3 e at most, in perchlorates, where our DFT code's match a calculation with all the electrons."}, "notes": ["A Bader charge is not an oxidation state: in a salt it's usually smaller, and in an alloy it also counts how the atoms share the space.", "Our own script averages the atoms' charges, and gives any maximum of the density on a bond between two like atoms of a non-metal or metalloid to those atoms.", "The values leave out spin–orbit coupling.", "The remaining notes are on the crystal's structure and ground state.", "With spin–orbit coupling a gap in r²SCAN+U is usually too narrow, so it needn't be nearer the real one than the gap without."], "values": {"mean_charges_e": {"Ca": 1.66, "Co": 1.51, "Np": 2.92, "O": -1.02}, "mean_basin_volumes_Å3": {"Ca": 12.2, "Co": 7.2, "Np": 13.2, "O": 13.9}}, "structure": {"cell": {"a": 5.127, "c": 10.168}, "sites": [["Ca", "2b", 0, 0, 0], ["Co", "2c", "1/3", "2/3", 0.25], ["Np", "2d", "2/3", "1/3", 0.25], ["O", "12i", 0.015, 0.368, 0.1445]], "relaxed_in": "r²SCAN+U (U = 2.3 eV on Co and 1 eV on Np)", "starting_structure": "a calculated one from the Alexandria database"}, "ground_state": {"method": "r²SCAN+U", "program": "our DFT code", "energy_above_hull_meV_per_atom": 112, "magnetic_order": "none"}, "run_times": {"this_property": ["Our DFT code, r²SCAN+U single point with Bader charges (18 atoms, 256 k-points): 52 s on 4 vCPUs (Intel Xeon)."]}}